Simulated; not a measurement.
{"formula": "HfZrMo4", "space_group": "F-43m", "property": "plasma frequency and Fermi velocity", "method": {"name": "r²SCAN", "program": "The DFT code and BoltzTraP2 26.3.1", "known_error": "In our tests on 28 metals, its plasma frequencies missed the measured ones by 13% in the median and were mostly too high, most of all in the magnets Fe and FeSn, at 1.7 and 2.6 times the measured."}, "notes": ["BoltzTraP2 interpolated the bands from 165 irreducible k-points. The sums over the Fermi surface are at 300 K, without spin–orbit coupling. The plasma frequency is Drude's, unscreened. All electrons are taken to have one mean free path λ, which isn't calculated. Correlations that make electrons heavier are left out."], "values": {"plasma_frequency_eV": 5.11, "rms_fermi_velocity_1e5_m_per_s": 6.06, "resistivity_times_mean_free_path_1e-16_ohm_m2": 12.1}, "structure": {"cell": {"a": 7.574}, "sites": [["Hf", "4a", 0, 0, 0], ["Zr", "4c", 0.25, 0.25, 0.25], ["Mo", "16e", 0.625, 0.625, 0.625]], "relaxed_in": "r²SCAN", "starting_structure": "a calculated one from the Materials Project"}, "ground_state": {"method": "r²SCAN", "program": "dft", "energy_above_hull_meV_per_atom": 1, "magnetic_order": "none"}, "notes_on_the_results": {"notes": ["On their own k-mesh, these sums have 0.49 states per eV and atom at the Fermi level."]}, "run_times": {"this_property": ["r²SCAN single point with band energies, 5 runs (6 atoms, 432 k-points): from 9 s (bands at 35 k-points) to 39 s (bands at 320 k-points) on 4 vCPUs (AMD EPYC), summing to 1.9 min.", "BoltzTraP2, band interpolation and Boltzmann transport, 3 runs (6 atoms, 8 bands): from 12 s (35 irreducible k-points) to 13 s (165 irreducible k-points) on 4 vCPUs (AMD EPYC), summing to 38 s.", "Together these used 10 vCPU-minutes."]}}